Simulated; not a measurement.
{"formula": "Sr2Mg5Zn3", "space_group": "Cmc2_1", "property": "plasma frequency and Fermi velocity", "method": {"name": "r²SCAN", "program": "The DFT code and BoltzTraP2 26.3.1", "known_error": "In our tests on 28 metals, its plasma frequencies missed the measured ones by 13% in the median and were mostly too high, most of all in the magnets Fe and FeSn, at 1.7 and 2.6 times the measured."}, "notes": ["BoltzTraP2 interpolated the bands from 3696 irreducible k-points. The sums over the Fermi surface are at 300 K, without spin–orbit coupling. The plasma frequency is Drude's, unscreened. All electrons are taken to have one mean free path λ, which isn't calculated. Correlations that make electrons heavier are left out."], "values": {"plasma_frequency_eV": 3.46, "rms_fermi_velocity_1e5_m_per_s": 4.34, "resistivity_times_mean_free_path_1e-16_ohm_m2": 19.6, "lowest_plasma_frequency_eV": 2.38, "highest_plasma_frequency_eV": 4.58, "resistivity_times_mean_free_path_along_best_axis_1e-16_ohm_m2": 11.9, "resistivity_times_mean_free_path_along_worst_axis_1e-16_ohm_m2": 36.7}, "structure": {"cell": {"a": 4.649, "b": 28.032, "c": 7.593}, "sites": [["Sr", "4a", 0, 0.0223, 0], ["Sr", "4a", 0, 0.3226, 0.0582], ["Mg", "4a", 0, 0.0988, 0.3692], ["Mg", "4a", 0, 0.2094, 0.2504], ["Mg", "4a", 0, 0.2094, 0.8668], ["Mg", "4a", 0, 0.3686, 0.5393], ["Mg", "4a", 0, 0.4412, 0.1739], ["Zn", "4a", 0, 0.1148, 0.7503], ["Zn", "4a", 0, 0.2667, 0.5592], ["Zn", "4a", 0, 0.4529, 0.795]], "relaxed_in": "r²SCAN", "starting_structure": "a calculated one from the Alexandria database"}, "ground_state": {"method": "r²SCAN", "program": "dft", "energy_above_hull_meV_per_atom": 51, "magnetic_order": "none"}, "notes_on_the_results": {"notes": ["The plasma frequency is 4.58 eV along a, 3.05 along c and 2.38 along b, with a root mean square of 3.46. On their own k-mesh, these sums have 0.60 states per eV and atom at the Fermi level.", "The resistivity times λ is 11.9 × 10⁻¹⁶ Ω m² along a, 24.0 along c and 36.7 along b, with a harmonic mean of 19.6."]}, "run_times": {"this_property": ["r²SCAN single point with band energies, 13 runs (20 atoms, 120 k-points): from 44 s (bands at 40 k-points) to 9.1 min (bands at 1,232 k-points) on 16 vCPUs, summing to 38 min.", "BoltzTraP2, band interpolation and Boltzmann transport, 5 runs (20 atoms): from 3 s (13 bands, 40 irreducible k-points) to 15 s (14 bands, 1,388 irreducible k-points) on 4 vCPUs (AMD EPYC), summing to 32 s.", "BoltzTraP2, band interpolation and Boltzmann transport (20 atoms, 14 bands, 3,696 irreducible k-points): 70 s on 32 vCPUs (AMD EPYC).", "Together these used 11 vCPU-hours."]}}